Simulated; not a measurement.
{"formula": "LaY2Cu", "space_group": "P4/mmm", "property": "orbital make-up of the electronic states", "method": {"name": "r²SCAN, with Löwdin's projections of the states", "program": "our DFT code", "known_error": "In our tests on 61 crystals, our DFT code and VASP agreed within 0.05 eV on a centre and 1 point on a share nine times in ten, but another choice of orbitals often changes a share by 10 to 60% of itself, and typically moves a centre by 0.1 eV, or by 0.3 for an early metal's d and 0.7 for a metal's p."}, "notes": ["Our DFT code projects the states on free atoms' orbitals, made orthogonal by Löwdin's method, and our own script averages over energy, so counts and shares are approximate.", "A shell's centre is the mean energy of the middle 80% of its filled states, over all its element's atoms, and its marks are the means around their 10% and 90% points. Its count includes its share of the bonds, so a formally empty shell has one too.", "Energies are from the Fermi level, and states are counted down to −12 eV, or −17 for La 5d and Y 4d. A shell may have gaps between its marks, so its centre is a mean and needn't be a level. Weight in a distant band can pull a mark far out, and the centre too.", "Densities of states are of both spins, and are converged to about 5%, except beside narrow peaks and in dips. Those at the Fermi level are averaged over about 0.1 eV, so beside a steep edge they take in its tail.", "The rest of the states lies in shells that aren't named, such as most elements' outer s, or in no orbital, as between the atoms. Most metals' empty p shells aren't projected on, so their neighbours' counts and shares take in part of that weight.", "The d shells of La and Y are wide enough to take in part of the neighbours' states, so their weight in the filled states and at the Fermi level can be too high.", "The f shell of La is empty in the free atom, so its count is mixed in from other states, and its weight in the filled states and at the Fermi level depends much on the projection."], "values": {"filled_shells": {"La 5d": {"electrons_per_atom": 2.5, "centre_eV": -0.86, "lower_mark_eV": -1.9, "upper_mark_eV": -0.2}, "La 4f": {"electrons_per_atom": 0.1, "centre_eV": -0.48, "lower_mark_eV": -1.4, "upper_mark_eV": -0.1}, "Y 4d": {"electrons_per_atom": 2.1, "centre_eV": -1.46, "lower_mark_eV": -3.6, "upper_mark_eV": -0.2}, "Cu 3d": {"electrons_per_atom": 9.7, "centre_eV": -3.22, "lower_mark_eV": -3.5, "upper_mark_eV": -2.8}}, "states_at_the_fermi_level_per_eV_per_atom": 1.2, "mean_states_per_eV_per_atom_in_ranges_from_the_fermi_level": {"−1.5 to 0 eV": 1.01, "−0.3 to 0 eV": 1.2, "0 to 0.3 eV": 1.29, "0 to 1.5 eV": 1.28}, "shares_at_the_fermi_level_percent": {"Y 4d": 44, "La 5d": 33, "La 4f": 3, "Cu 3d": 3, "the rest": 16}, "states_at_the_fermi_level_per_eV_per_atom_of_its_element": {"La 5d": 1.6, "La 4f": 0.16, "Y 4d": 1.05, "Cu 3d": 0.13}}, "structure": {"cell": {"a": 3.501, "c": 9.204}, "sites": [["La", "1a", 0, 0, 0], ["Y", "2h", 0.5, 0.5, 0.3178], ["Cu", "1b", 0, 0, 0.5]], "relaxed_in": "r²SCAN", "starting_structure": "a calculated one from the Alexandria database"}, "ground_state": {"method": "r²SCAN", "program": "our DFT code", "energy_above_hull_meV_per_atom": 55, "magnetic_order": "none"}, "notes_on_the_results": {"notes": ["Within 1.5 eV of the Fermi level the density of states, per eV and atom and averaged over about 0.1 eV, is highest (1.66) at +0.95 eV. Within 1.5 eV of the Fermi level it is lowest (0.73) at −0.70 eV."]}, "run_times": {"this_property": ["Our DFT code, r²SCAN single point with density of states (4 atoms, 400 k-points, 2,527-point k-mesh for the density of states): 28 s on 4 vCPUs (AMD EPYC)."]}}